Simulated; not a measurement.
{"formula": "Ti2Ni3Zn", "space_group": "P4/mmm", "property": "electric field gradients and quadrupole couplings", "method": {"name": "r²SCAN", "program": "our DFT code", "known_error": "In our tests on 74 crystals, none a known magnet or with a U, 83 quadrupole couplings lay typically 10% from the measured ones, but small ones can be far off, and in four salts with nearly degenerate d orbitals Fe's Mössbauer splittings were mostly 1.6 to 3 times too large."}, "notes": ["The gradients are for atoms at rest. Vzz is the tensor's principal value of largest size. A coupling is the size of eQVzz/h, for the isotope's tabulated quadrupole moment Q (Stone, IAEA, INDC(NDS)-0833, 2021). A site's number counts its element's sites in the structure's order.", "The gradients are those of the magnetic state, whose order, uneven filling of the orbitals or slight distortion can give a site a gradient or an asymmetry that the structure's symmetry forbids. Where it makes a site's atoms differ, the largest is given. An NQR line leaves out the hyperfine field of that order, which would split it."], "caution": "Some of these results are doubtful; see the notes after them.", "values": {"sites": {"Ti": {"Vzz_1e21_V_per_m2": 0.12, "asymmetry": 0.0, "isotope": "49Ti", "quadrupole_coupling_size_MHz": 0.688, "highest_NQR_line_MHz": 0.148}, "Ni1": {"Vzz_1e21_V_per_m2": 1.04, "asymmetry": 0.0, "isotope": "61Ni", "quadrupole_coupling_size_MHz": 4.07, "highest_NQR_line_MHz": 2.03}, "Ni2": {"Vzz_1e21_V_per_m2": -1.0, "asymmetry": 0.0, "isotope": "61Ni", "quadrupole_coupling_size_MHz": 3.94, "highest_NQR_line_MHz": 1.97}, "Zn": {"Vzz_1e21_V_per_m2": -2.12, "asymmetry": 0.0, "Vzz_axis": "along c (towards a neighbouring Ti)", "isotope": "67Zn", "quadrupole_coupling_size_MHz": 6.24, "highest_NQR_line_MHz": 1.87}}}, "structure": {"cell": {"a": 2.989, "c": 8.606}, "sites": [["Ti", "2g", 0, 0, 0.1748], ["Ni", "1c", 0.5, 0.5, 0], ["Ni", "2h", 0.5, 0.5, 0.3367], ["Zn", "1b", 0, 0, 0.5]], "relaxed_in": "r²SCAN", "starting_structure": "a calculated one from the Alexandria database"}, "ground_state": {"method": "r²SCAN", "program": "our DFT code", "energy_above_hull_meV_per_atom": 70, "magnetic_order": "antiferromagnetic", "kind_of_order_is_decided_in_this_method": false}, "notes_on_the_results": {"notes": ["The gradient at Ni1 and Ni2 is less sure than the known error says. In our repeats of gradients over 0.3 × 10²¹ V/m² that passed our other checks, our DFT code's and VASP's sizes differed by over a quarter at 17 of 48 sites of Ni and 12 of 44 of Ir, against 4% of all others.", "At Ti, Ni1 and Ni2, a coarser mesh of k-points may change the gradient by up to a quarter, or by 0.04 × 10²¹ V/m² where it is small.", "The remaining notes are on the crystal's structure and ground state.", "Another structure of this formula, one from Alexandria in space group P-3m1, lies 42 meV per atom below the crystal.", "The magnetic order is undecided, since the lowest states are too close to rank with confidence. Only some starts reach its moments, and DFT often gives such a metal moments that the real one lacks, so this one's may not be real."]}, "run_times": {"this_property": ["Our DFT code, r²SCAN single point with electric field gradients, 2 runs (12 atoms, spin-polarised): 29 s (576 k-points) and 36 s (1,210 k-points) on 16 vCPUs (AMD EPYC)."]}}